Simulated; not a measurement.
{"material": "Rh(111) on Li₂O(111) (antifluorite structure)", "family": "metal films on oxides and halides", "design": {"metal": "Rh(111)", "substrate": "Li2O(111)"}, "interface": "Rh(111) on Li₂O(111) (antifluorite structure)", "metal_structure": "fcc", "model": "A clean film on a clean face, at 0 K. It is strained to a common cell with at least six of its atoms to a layer, and never to a smaller one or a multiple of that, even where the two lattices match, so it usually meets the face at many different sites. The work of adhesion is the work to part them, or twice the metal's surface energy if that is less. The contact angle follows from it by the Young–Dupré equation.", "method": "r²SCAN+rVV10 with PAW at 450 eV, in the DFT code. The learned potential PET-MAD searched for the face's reconstruction and the film's placing, and DFT relaxed the lowest that it found, with the ceramic's lower half held and the film's outer layers rigid. There is no dipole correction. Each material's crystal and surface energy, and an insulator's band edges, were calculated once beforehand, and aren't among this design's timed runs.", "check_against_measurements": {"summary": "The work of adhesion was compared with published wetting, mostly read at second hand (Harding 1970, Ogino 1973, Li 1992, Gladkikh 2015, and others). Nearly all is of liquid drops, whose works were divided by 0.78, the median ratio of the liquids' measured tensions to the calculated surface energies. On 46 pairs, changes were 0.73 J/m² off, against 0.84 for predicting none, but changes of substrate alone were no better than predicting none, and Fe, Co and Ni on silica came out about 1 J/m² too low. So the least change is supported only for a change of metal. A single contact angle, fitted to all pairs, does better, at 0.60. Pairs that reacted in the laboratory were left out, though some are allowed here, such as Ti on MgO. The angle was not scored, and the height and the barrier are unchecked. Three pairs that were found later, on Y₂O₃ and BaTiO₃, were missed by 0.4 to 0.6 J/m², and leave those figures nearly as they are. Only 16 of the listed crystals were compared, so the rest are unchecked, as are films of Sb, Bi and compounds.", "properties": {"work of adhesion": {"bar": "missed, with an error in a change of 0.73 J/m² where at most 0.45 was allowed, and 73% of signs right where 80% were needed", "least_change_taken_as_resolved": "0.8 J/m²"}}, "failed": {"a work of adhesion's change between two substrates": "an error in a change of 0.68 J/m², against a bar of 0.45 and 0.60 for predicting no change"}}, "work_of_adhesion_J_per_m2": 0.77, "work_to_part_J_per_m2": 0.77, "work_to_part_before_sides_relax_J_per_m2": 0.82, "work_to_part_by_PET_MAD_J_per_m2": 0.57, "contact_angle_degrees": 135, "metal_surface_energy_J_per_m2": 2.67, "ceramic_surface_energy_mean_of_both_faces_J_per_m2": 0.76, "first_layer_above_highest_ceramic_atom_angstrom": 2.43, "first_layer_to_nearest_ceramic_atom": {"Rh–Li": {"least_angstrom": 2.58, "mean_angstrom": 2.75}, "Rh–O": {"least_angstrom": 2.98, "mean_angstrom": 3.33}}, "in_the_top_angstrom_of_a_cell_of_the_bare_face": "1 Li and 1 O", "area_angstrom2": 81.1, "film_principal_strains": [0.002, 0.002], "angle_as_laid_between_film_shortest_in_plane_bond_and_face_shortest_repeat_degrees": 13.9, "k_mesh": [3, 3, 1], "electron_barrier_with_HSE06_edges_eV": 5.02, "ceramic_HSE06_gap_on_its_mesh_eV": 6.67, "barrier_range_over_the_middle_atoms_eV": 0.24, "barrier_definition": "The bulk's HSE06 conduction edge, lined up on the electrostatic potential at the slab's middle atoms, less the slab's r²SCAN+rVV10 Fermi level. The range is the span of those atoms' line-ups. That span is between single sites of a thin, relaxed slab, and isn't the mean's error. In 173 test designs the innermost atoms alone moved the mean by at most about 0.25 eV.", "bulk_HSE06_and_r2SCAN_edges_seconds_on_16_CPUs": 6, "structure_relaxed_by_PET_MAD": {"cell_angstrom": [[9.677, 0.0, 0.0], [4.839, 8.381, 0.0], [0.0, 0.0, 29.188]], "elements": ["Li", "Li", "Li", "Li", "Li", "Li", "Li", "Li", "Li", "O", "O", "O", "O", "O", "O", "O", "O", "O", "Li", "Li", "Li", "Li", "Li", "Li", "Li", "Li", "Li", "Li", "Li", "Li", "Li", "Li", "Li", "Li", "Li", "Li", "O", "O", "O", "O", "O", "O", "O", "O", "O", "Li", "Li", "Li", "Li", "Li", "Li", "Li", "Li", "Li", "Li", "Li", "Li", "Li", "Li", "Li", "Li", "Li", "Li", "O", "O", "O", "O", "O", "O", "O", "O", "O", "Li", "Li", "Li", "Li", "Li", "Li", "Li", "Li", "Li", "Li", "Li", "Li", "Li", "Li", "Li", "Li", "Li", "Li", "O", "O", "O", "O", "O", "O", "O", "O", "O", "Li", "Li", "Li", "Li", "Li", "Li", "Li", "Li", "Li", "Rh", "Rh", "Rh", "Rh", "Rh", "Rh", "Rh", "Rh", "Rh", "Rh", "Rh", "Rh", "Rh", "Rh", "Rh", "Rh", "Rh", "Rh", "Rh", "Rh", "Rh", "Rh", "Rh", "Rh", "Rh", "Rh", "Rh", "Rh", "Rh", "Rh", "Rh", "Rh", "Rh", "Rh", "Rh", "Rh", "Rh", "Rh", "Rh", "Rh", "Rh", "Rh", "Rh", "Rh", "Rh", "Rh", "Rh", "Rh", "Rh", "Rh", "Rh", "Rh"], "positions_angstrom": [[3.221, 1.859, 5.5], [4.834, 4.652, 5.5], [6.447, 7.446, 5.5], [6.447, 1.859, 5.5], [8.06, 4.652, 5.5], [9.672, 7.446, 5.5], [9.672, 1.859, 5.5], [11.285, 4.652, 5.5], [12.898, 7.446, 5.5], [1.609, 0.928, 6.133], [3.222, 3.721, 6.133], [4.835, 6.515, 6.133], [4.835, 0.928, 6.133], [6.448, 3.721, 6.133], [8.061, 6.515, 6.133], [8.061, 0.928, 6.133], [9.674, 3.721, 6.133], [11.287, 6.515, 6.133], [14.511, 8.378, 6.797], [11.286, 2.791, 6.797], [12.898, 5.585, 6.797], [8.06, 8.378, 6.797], [4.834, 2.791, 6.797], [6.447, 5.585, 6.797], [11.286, 8.378, 6.797], [8.06, 2.791, 6.797], [9.673, 5.585, 6.797], [1.613, 0.929, 8.118], [3.226, 3.723, 8.118], [4.839, 6.516, 8.118], [4.839, 0.929, 8.118], [6.451, 3.723, 8.118], [8.064, 6.516, 8.118], [8.064, 0.929, 8.118], [9.677, 3.723, 8.118], [11.29, 6.516, 8.118], [0.002, 0.0, 8.782], [1.615, 2.794, 8.782], [3.228, 5.588, 8.782], [3.228, 0.0, 8.782], [4.841, 2.794, 8.782], [6.454, 5.588, 8.782], [6.454, 0.0, 8.782], [8.066, 2.794, 8.782], [9.679, 5.588, 8.782], [3.226, 1.862, 9.442], [4.839, 4.656, 9.442], [6.452, 7.45, 9.442], [6.452, 1.862, 9.442], [8.064, 4.656, 9.442], [9.677, 7.45, 9.442], [9.677, 1.862, 9.442], [11.29, 4.656, 9.442], [12.903, 7.45, 9.442], [-0.0, -0.0, 10.764], [1.612, 2.788, 10.763], [3.227, 5.584, 10.763], [3.228, 0.001, 10.764], [4.838, 2.792, 10.764], [6.448, 5.589, 10.763], [6.455, 0.002, 10.763], [8.06, 2.795, 10.763], [9.678, 5.588, 10.762], [3.232, 1.858, 11.423], [4.836, 4.653, 11.42], [6.454, 7.448, 11.414], [6.452, 1.866, 11.425], [8.062, 4.656, 11.414], [9.682, 7.453, 11.417], [9.68, 1.863, 11.415], [11.292, 4.654, 11.413], [12.905, 7.453, 11.414], [1.616, 0.924, 12.084], [3.224, 3.712, 12.079], [4.836, 6.517, 12.085], [4.846, 0.934, 12.083], [6.44, 3.728, 12.081], [8.064, 6.523, 12.074], [8.063, 0.939, 12.084], [9.673, 3.722, 12.068], [11.297, 6.52, 12.071], [3.225, 1.845, 13.445], [4.813, 4.657, 13.437], [6.457, 7.439, 13.432], [6.458, 1.878, 13.45], [8.071, 4.669, 13.409], [9.694, 7.432, 13.418], [9.681, 1.876, 13.424], [11.274, 4.652, 13.405], [12.901, 7.453, 13.426], [1.629, 0.921, 14.049], [3.218, 3.707, 14.059], [4.827, 6.511, 14.046], [4.855, 0.932, 14.086], [6.434, 3.729, 14.066], [8.077, 6.51, 14.036], [8.065, 0.954, 14.054], [9.676, 3.732, 14.031], [11.29, 6.518, 14.033], [9.687, 0.018, 14.737], [11.313, 2.8, 14.745], [12.846, 5.59, 14.743], [3.265, -0.047, 14.75], [4.824, 2.791, 14.762], [6.426, 5.551, 14.736], [6.452, 0.026, 14.75], [8.078, 2.836, 14.748], [9.679, 5.576, 14.749], [17.026, 8.899, 17.214], [14.458, 8.214, 17.286], [11.873, 7.537, 17.212], [18.927, 6.939, 17.188], [16.344, 6.33, 17.239], [17.799, 11.473, 17.156], [15.169, 10.803, 17.22], [12.601, 10.116, 17.187], [19.657, 9.502, 17.126], [13.757, 5.655, 17.224], [15.95, 13.378, 17.191], [23.034, 12.749, 17.186], [20.453, 12.108, 17.148], [18.544, 8.458, 19.323], [15.956, 7.805, 19.38], [13.338, 7.14, 19.374], [10.728, 6.506, 19.335], [17.816, 5.858, 19.342], [19.306, 11.02, 19.297], [16.699, 10.399, 19.34], [14.076, 9.73, 19.368], [21.137, 9.076, 19.324], [20.066, 13.583, 19.347], [17.454, 12.957, 19.332], [14.834, 12.311, 19.337], [21.904, 11.644, 19.32], [20.043, 8.011, 21.501], [17.438, 7.366, 21.501], [14.832, 6.722, 21.501], [12.227, 6.077, 21.501], [9.621, 5.432, 21.501], [20.787, 10.59, 21.501], [18.182, 9.945, 21.501], [15.577, 9.3, 21.501], [12.971, 8.656, 21.501], [21.532, 13.168, 21.501], [18.926, 12.524, 21.501], [16.321, 11.879, 21.501], [13.716, 11.234, 21.501], [17.065, 8.87, 23.688], [14.46, 8.226, 23.688], [11.854, 7.581, 23.688], [18.926, 6.936, 23.688], [16.321, 6.292, 23.688], [17.81, 11.449, 23.688], [15.204, 10.804, 23.688], [12.599, 10.16, 23.688], [19.671, 9.515, 23.688], [13.716, 5.647, 23.688], [15.949, 13.383, 23.688], [23.021, 12.738, 23.688], [20.415, 12.094, 23.688]]}, "structure_relaxed_by_DFT": {"cell_angstrom": [[9.677, 0.0, 0.0], [4.839, 8.381, 0.0], [0.0, 0.0, 29.188]], "elements": ["Li", "Li", "Li", "Li", "Li", "Li", "Li", "Li", "Li", "O", "O", "O", "O", "O", "O", "O", "O", "O", "Li", "Li", "Li", "Li", "Li", "Li", "Li", "Li", "Li", "Li", "Li", "Li", "Li", "Li", "Li", "Li", "Li", "Li", "O", "O", "O", "O", "O", "O", "O", "O", "O", "Li", "Li", "Li", "Li", "Li", "Li", "Li", "Li", "Li", "Li", "Li", "Li", "Li", "Li", "Li", "Li", "Li", "Li", "O", "O", "O", "O", "O", "O", "O", "O", "O", "Li", "Li", "Li", "Li", "Li", "Li", "Li", "Li", "Li", "Li", "Li", "Li", "Li", "Li", "Li", "Li", "Li", "Li", "O", "O", "O", "O", "O", "O", "O", "O", "O", "Li", "Li", "Li", "Li", "Li", "Li", "Li", "Li", "Li", "Rh", "Rh", "Rh", "Rh", "Rh", "Rh", "Rh", "Rh", "Rh", "Rh", "Rh", "Rh", "Rh", "Rh", "Rh", "Rh", "Rh", "Rh", "Rh", "Rh", "Rh", "Rh", "Rh", "Rh", "Rh", "Rh", "Rh", "Rh", "Rh", "Rh", "Rh", "Rh", "Rh", "Rh", "Rh", "Rh", "Rh", "Rh", "Rh", "Rh", "Rh", "Rh", "Rh", "Rh", "Rh", "Rh", "Rh", "Rh", "Rh", "Rh", "Rh", "Rh"], "positions_angstrom": [[3.221, 1.859, 5.5], [4.834, 4.652, 5.5], [6.447, 7.446, 5.5], [6.447, 1.859, 5.5], [8.06, 4.652, 5.5], [9.672, 7.446, 5.5], [9.672, 1.859, 5.5], [11.285, 4.652, 5.5], [12.898, 7.446, 5.5], [1.609, 0.928, 6.133], [3.222, 3.721, 6.133], [4.835, 6.515, 6.133], [4.835, 0.928, 6.133], [6.448, 3.721, 6.133], [8.061, 6.515, 6.133], [8.061, 0.928, 6.133], [9.674, 3.721, 6.133], [11.287, 6.515, 6.133], [14.511, 8.378, 6.797], [11.286, 2.791, 6.797], [12.898, 5.585, 6.797], [8.06, 8.378, 6.797], [4.834, 2.791, 6.797], [6.447, 5.585, 6.797], [11.286, 8.378, 6.797], [8.06, 2.791, 6.797], [9.673, 5.585, 6.797], [1.613, 0.929, 8.118], [3.226, 3.723, 8.118], [4.839, 6.516, 8.118], [4.839, 0.929, 8.118], [6.451, 3.723, 8.118], [8.064, 6.516, 8.118], [8.064, 0.929, 8.118], [9.677, 3.723, 8.118], [11.29, 6.516, 8.118], [0.002, 0.0, 8.782], [1.615, 2.794, 8.782], [3.228, 5.588, 8.782], [3.228, 0.0, 8.782], [4.841, 2.794, 8.782], [6.454, 5.588, 8.782], [6.454, 0.0, 8.782], [8.066, 2.794, 8.782], [9.679, 5.588, 8.782], [3.226, 1.862, 9.442], [4.839, 4.656, 9.442], [6.452, 7.45, 9.442], [6.452, 1.862, 9.442], [8.064, 4.656, 9.442], [9.677, 7.45, 9.442], [9.677, 1.862, 9.442], [11.29, 4.656, 9.442], [12.903, 7.45, 9.442], [-0.0, 0.001, 10.755], [1.613, 2.791, 10.756], [3.227, 5.584, 10.756], [3.23, 0.002, 10.756], [4.839, 2.793, 10.757], [6.45, 5.588, 10.756], [6.454, 0.002, 10.756], [8.061, 2.796, 10.756], [9.679, 5.589, 10.756], [3.233, 1.858, 11.438], [4.834, 4.651, 11.433], [6.452, 7.448, 11.422], [6.448, 1.868, 11.441], [8.058, 4.656, 11.427], [9.681, 7.456, 11.431], [9.678, 1.864, 11.424], [11.292, 4.653, 11.426], [12.903, 7.454, 11.424], [1.618, 0.927, 12.069], [3.224, 3.713, 12.073], [4.836, 6.517, 12.068], [4.848, 0.934, 12.079], [6.441, 3.729, 12.077], [8.068, 6.523, 12.065], [8.063, 0.939, 12.072], [9.673, 3.726, 12.06], [11.297, 6.52, 12.064], [3.224, 1.846, 13.433], [4.816, 4.66, 13.425], [6.456, 7.442, 13.405], [6.462, 1.878, 13.442], [8.069, 4.67, 13.406], [9.694, 7.434, 13.417], [9.682, 1.878, 13.402], [11.277, 4.653, 13.401], [12.904, 7.452, 13.408], [1.629, 0.922, 14.043], [3.217, 3.705, 14.079], [4.824, 6.514, 14.036], [4.857, 0.934, 14.12], [6.431, 3.733, 14.094], [8.072, 6.513, 14.038], [8.067, 0.958, 14.055], [9.676, 3.731, 14.034], [11.292, 6.522, 14.039], [9.689, 0.019, 14.688], [11.299, 2.792, 14.725], [12.858, 5.593, 14.721], [3.249, -0.045, 14.727], [4.825, 2.795, 14.746], [6.43, 5.575, 14.714], [6.467, 0.016, 14.732], [8.086, 2.831, 14.732], [9.68, 5.578, 14.734], [17.022, 8.892, 17.194], [14.458, 8.214, 17.258], [11.865, 7.542, 17.202], [18.917, 6.935, 17.184], [16.338, 6.32, 17.227], [17.799, 11.478, 17.126], [15.176, 10.801, 17.211], [12.605, 10.113, 17.167], [19.65, 9.497, 17.083], [13.753, 5.662, 17.207], [15.95, 13.383, 17.19], [23.036, 12.742, 17.185], [20.454, 12.107, 17.113], [18.548, 8.452, 19.324], [15.954, 7.8, 19.375], [13.338, 7.146, 19.372], [10.727, 6.507, 19.349], [17.814, 5.854, 19.354], [19.305, 11.02, 19.287], [16.702, 10.393, 19.34], [14.084, 9.729, 19.365], [21.142, 9.081, 19.322], [20.058, 13.584, 19.345], [17.449, 12.958, 19.337], [14.838, 12.31, 19.351], [21.907, 11.648, 19.322], [20.044, 8.01, 21.484], [17.439, 7.366, 21.484], [14.833, 6.721, 21.484], [12.228, 6.076, 21.484], [9.623, 5.432, 21.484], [20.789, 10.589, 21.484], [18.183, 9.944, 21.484], [15.578, 9.3, 21.484], [12.972, 8.655, 21.484], [21.533, 13.168, 21.484], [18.928, 12.523, 21.484], [16.322, 11.878, 21.484], [13.717, 11.234, 21.484], [17.067, 8.87, 23.671], [14.461, 8.225, 23.671], [11.856, 7.581, 23.671], [18.928, 6.936, 23.671], [16.322, 6.291, 23.671], [17.811, 11.449, 23.671], [15.206, 10.804, 23.671], [12.6, 10.159, 23.671], [19.672, 9.515, 23.671], [13.717, 5.647, 23.671], [15.95, 13.383, 23.671], [23.022, 12.738, 23.671], [20.416, 12.093, 23.671]]}, "run_times": ["search of a film's placings with PET-MAD (160 atoms): 87 s on 16 vCPUs (AMD EPYC).", "r²SCAN+rVV10 relaxation of a slab, 5 runs (52 to 160 atoms): 27 to 274 s each on 16 vCPUs (AMD EPYC, Intel Xeon).", "r²SCAN+rVV10 levels of a slab (160 atoms): 106 s on 16 vCPUs (AMD EPYC)."]}